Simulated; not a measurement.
{"material": "monolayer phosphorene on RhTe₂", "family": "contacts to monolayer semiconductors", "design": {"channel": "phosphorene", "contact": "RhTe2", "face": null}, "system": "monolayer phosphorene on RhTe₂", "channel": "phosphorene", "contact": "RhTe₂", "contact_structure": "1T", "contact_face": "(0001)", "method": "One unstrained sheet on a slab of the contact, relaxed in r²SCAN+rVV10 by our DFT code, with 0.1 eV of Gaussian smearing, from a structure that the learned potential PET-MAD had chosen and relaxed. The free sheet's HSE06 band edges, with spin–orbit shifts from r²SCAN in VASP, are placed by the electrostatic potential at the sheet's innermost atoms. The values are the cells' weighted mean.", "check_against_measurements": {"summary": "Against published spectra of 18 monolayers on clean conductors (such as those of Bruix et al.), hole barriers were 0.20 eV off (root mean square, and 0.64 at worst), and the change from one channel to another 0.13 eV off, while three monolayer transistors' electron barriers (Xing et al. and Liu et al.) were 0.16 to 0.63 eV under the calculated ones. The change from one contact to another is much less sure: in those spectra it was 0.23 eV off, no better than predicting no change (0.20), and in devices, mostly of thicker flakes that were calculated as one sheet, it was 0.34 eV off against 0.42, a gain that rests on one laboratory's series, with only 5 of 14 large calculated changes measured at half their size or more. One more measured contact gave no result, as its relaxation didn't settle. A later comparison, with one spectrum each of MoSSe, WSSe, PtTe₂, phosphorene, arsenene and PbI₂ (such as that of Sakano et al.), was worse: their hole barriers were 0.38 eV off (0.73 for phosphorene), and a change of channel 0.41 eV, against 0.73 for predicting none. Beyond those, only the dichalcogenides of Mo and W, PtSe₂, InSe and GaSe were compared. The other properties, the metallic compounds and most of the other contacts weren't.", "properties": {"electron barrier": {"bar": "missed, with an error of 0.23 eV in a change of contact in spectra, against 0.20 for predicting no change, though it met the bar in devices and, over all the spectra, for a change of channel", "least_change_taken_as_resolved": "0.45 eV"}, "hole barrier": {"bar": "missed, with an error of 0.23 eV in a change of contact in spectra, against 0.20 for predicting no change, though it met the bar in devices and, over all the spectra, for a change of channel", "least_change_taken_as_resolved": "0.45 eV"}}, "failed": {"a barrier's change between two contacts, against spectra": "an error in a change of 0.23 eV, against a bar of 0.40 and 0.20 for predicting no change, though it beat that against devices"}}, "limits": "This is an ideal, clean and static contact to an undoped sheet, unlike a metal that is evaporated straight onto one. The free sheet's edges are moved rigidly, which leaves out the contact's screening of the gap and the mixing of their states. Barriers read from transistors can be far lower. Only pure Fe, Co and Ni have spin, and no charge density wave is looked for, though a contact's free top layer can relax into one. The sheet can shift one thin slab's work function by up to about 0.3 eV.", "definitions": "The electron barrier is the sheet's conduction edge less the Fermi level, and the hole barrier the Fermi level less its valence edge. The spacing is between the two facing planes of atoms. The work of separation parts the two without letting either relax.", "free_sheet": {"structure": "black phosphorus", "lattice_A": [3.287, 4.587], "ionisation_energy_eV": 5.432, "electron_affinity_eV": 3.915}, "values": {"electron_barrier_eV": 1.086, "hole_barrier_eV": 0.431, "work_function_of_slab_underside_eV": 5.159, "vacuum_level_change_on_adding_sheet_eV": -0.103, "rigid_work_of_separation_J_per_m2": 0.335, "spacing_between_outer_planes_A": 3.406}, "cells": [{"contact_thickness": "2 layers", "contact_strains": [0.0399, -0.032], "area_A2": 120.59, "weight": 1, "values": {"electron_barrier_eV": 1.086, "hole_barrier_eV": 0.431, "work_function_of_slab_underside_eV": 5.159, "vacuum_level_change_on_adding_sheet_eV": -0.103, "rigid_work_of_separation_J_per_m2": 0.335, "spacing_between_outer_planes_A": 3.406}, "largest_force_eV_per_A": 0.011, "structure_from_learned_potential": {"cell_A": [[-6.573, 0.0, 0.0], [-3.287, -18.346, 0.0], [0.0, 0.0, 27.659]], "symbols": ["P", "P", "P", "P", "P", "P", "P", "P", "P", "P", "P", "P", "P", "P", "P", "P", "P", "P", "P", "P", "P", "P", "P", "P", "P", "P", "P", "P", "P", "P", "P", "P", "Te", "Te", "Te", "Te", "Te", "Te", "Te", "Te", "Te", "Rh", "Rh", "Rh", "Rh", "Rh", "Rh", "Rh", "Rh", "Rh", "Te", "Te", "Te", "Te", "Te", "Te", "Te", "Te", "Te", "Te", "Te", "Te", "Te", "Te", "Te", "Te", "Te", "Te", "Rh", "Rh", "Rh", "Rh", "Rh", "Rh", "Rh", "Rh", "Rh", "Te", "Te", "Te", "Te", "Te", "Te", "Te", "Te", "Te"], "positions_A": [[-12.329, -13.967, 20.592], [-10.696, -12.494, 20.597], [-10.68, -11.67, 18.508], [-12.336, -10.213, 18.502], [-12.333, -9.377, 20.587], [-10.697, -7.908, 20.612], [-10.681, -7.091, 18.523], [-12.33, -5.63, 18.52], [-12.334, -4.786, 20.601], [-10.691, -3.327, 20.626], [-10.685, -2.512, 18.536], [-12.321, -1.035, 18.551], [-9.049, -13.95, 20.656], [-7.396, -12.501, 20.629], [-7.418, -11.673, 18.544], [-9.045, -10.18, 18.571], [-9.048, -9.365, 20.659], [-7.4, -7.912, 20.611], [-7.417, -7.078, 18.527], [-9.049, -5.591, 18.549], [-9.043, -4.785, 20.642], [-7.401, -3.324, 20.601], [-7.404, -2.488, 18.516], [-9.049, -1.016, 18.521], [-9.04, -0.206, 20.614], [-7.405, 1.263, 20.594], [-7.395, 2.097, 18.508], [-9.05, 3.557, 18.502], [-5.76, -0.194, 20.63], [-4.11, 1.257, 20.633], [-4.122, 2.077, 18.545], [-5.749, 3.566, 18.575], [-6.315, -4.05, 15.218], [-3.029, -2.007, 15.212], [0.245, 0.03, 15.213], [-6.3, -8.133, 15.214], [-3.031, -6.1, 15.214], [-6.299, -12.201, 15.204], [-3.034, -10.181, 15.208], [-6.309, -16.269, 15.204], [-3.042, -14.246, 15.207], [-5.294, -6.088, 13.839], [-2.002, -4.058, 13.852], [-5.296, -2.007, 13.846], [-5.288, -10.168, 13.821], [-1.993, -8.137, 13.852], [-5.291, -14.245, 13.818], [-8.567, -12.21, 13.842], [-5.294, -18.322, 13.834], [-8.577, -16.28, 13.841], [-4.26, -4.042, 12.477], [-0.976, -2.016, 12.483], [-7.552, -18.314, 12.468], [-4.25, -8.12, 12.473], [-0.975, -6.09, 12.482], [-4.248, -12.204, 12.466], [-7.546, -10.165, 12.47], [-4.257, -16.286, 12.471], [-7.55, -14.242, 12.462], [-6.573, -4.077, 9.768], [-3.287, -2.038, 9.768], [0.0, 0.0, 9.768], [-6.573, -8.154, 9.768], [-3.287, -6.115, 9.768], [-6.573, -12.231, 9.768], [-3.287, -10.192, 9.768], [-6.573, -16.308, 9.768], [-3.287, -14.269, 9.768], [-5.478, -6.115, 8.403], [-2.191, -4.077, 8.403], [-5.478, -2.038, 8.403], [-5.478, -10.192, 8.403], [-2.191, -8.154, 8.403], [-5.478, -14.269, 8.403], [-8.764, -12.231, 8.403], [-5.478, -18.346, 8.403], [-8.764, -16.308, 8.403], [-4.382, -4.077, 7.0], [-1.096, -2.038, 7.0], [-7.669, -18.346, 7.0], [-4.382, -8.154, 7.0], [-1.096, -6.115, 7.0], [-4.382, -12.231, 7.0], [-7.669, -10.192, 7.0], [-4.382, -16.308, 7.0], [-7.669, -14.269, 7.0]]}, "structure_after_dft": {"cell_A": [[-6.573, 0.0, 0.0], [-3.287, -18.346, 0.0], [0.0, 0.0, 27.659]], "symbols": ["P", "P", "P", "P", "P", "P", "P", "P", "P", "P", "P", "P", "P", "P", "P", "P", "P", "P", "P", "P", "P", "P", "P", "P", "P", "P", "P", "P", "P", "P", "P", "P", "Te", "Te", "Te", "Te", "Te", "Te", "Te", "Te", "Te", "Rh", "Rh", "Rh", "Rh", "Rh", "Rh", "Rh", "Rh", "Rh", "Te", "Te", "Te", "Te", "Te", "Te", "Te", "Te", "Te", "Te", "Te", "Te", "Te", "Te", "Te", "Te", "Te", "Te", "Rh", "Rh", "Rh", "Rh", "Rh", "Rh", "Rh", "Rh", "Rh", "Te", "Te", "Te", "Te", "Te", "Te", "Te", "Te", "Te"], "positions_A": [[-12.324, -13.96, 20.622], [-10.689, -12.482, 20.621], [-10.674, -11.665, 18.515], [-12.332, -10.197, 18.518], [-12.326, -9.372, 20.621], [-10.688, -7.897, 20.638], [-10.675, -7.087, 18.532], [-12.324, -5.614, 18.539], [-12.328, -4.783, 20.638], [-10.684, -3.315, 20.657], [-10.682, -2.51, 18.55], [-12.317, -1.026, 18.561], [-9.045, -13.952, 20.672], [-7.393, -12.489, 20.651], [-7.412, -11.667, 18.55], [-9.036, -10.171, 18.572], [-9.044, -9.369, 20.676], [-7.395, -7.903, 20.64], [-7.41, -7.073, 18.54], [-9.044, -5.584, 18.559], [-9.04, -4.788, 20.668], [-7.398, -3.316, 20.63], [-7.401, -2.488, 18.528], [-9.048, -1.009, 18.536], [-9.037, -0.204, 20.643], [-7.4, 1.273, 20.621], [-7.391, 2.097, 18.517], [-9.049, 3.567, 18.518], [-5.757, -0.194, 20.657], [-4.106, 1.269, 20.661], [-4.119, 2.08, 18.557], [-5.744, 3.573, 18.575], [-6.347, -4.07, 15.154], [-3.058, -2.036, 15.136], [0.219, 0.011, 15.136], [-6.336, -8.158, 15.153], [-3.061, -6.121, 15.134], [-6.335, -12.236, 15.137], [-3.063, -10.2, 15.122], [-6.339, -16.306, 15.132], [-3.068, -14.267, 15.118], [-5.329, -6.112, 13.789], [-2.028, -4.08, 13.786], [-5.325, -2.032, 13.784], [-5.327, -10.194, 13.773], [-2.02, -8.156, 13.784], [-5.325, -14.274, 13.762], [-8.593, -12.23, 13.77], [-5.322, -18.35, 13.772], [-8.601, -16.304, 13.771], [-4.302, -4.076, 12.425], [-1.013, -2.046, 12.418], [-7.59, -18.348, 12.407], [-4.296, -8.151, 12.427], [-1.012, -6.117, 12.417], [-4.295, -12.233, 12.415], [-7.585, -10.19, 12.403], [-4.296, -16.316, 12.412], [-7.587, -14.27, 12.395], [-6.573, -4.077, 9.812], [-3.287, -2.038, 9.812], [0.0, 0.0, 9.812], [-6.573, -8.154, 9.812], [-3.287, -6.115, 9.812], [-6.573, -12.231, 9.812], [-3.287, -10.192, 9.812], [-6.573, -16.308, 9.812], [-3.287, -14.269, 9.812], [-5.478, -6.115, 8.451], [-2.191, -4.077, 8.451], [-5.478, -2.038, 8.451], [-5.478, -10.192, 8.451], [-2.191, -8.154, 8.451], [-5.478, -14.269, 8.451], [-8.764, -12.231, 8.451], [-5.478, -18.346, 8.451], [-8.764, -16.308, 8.451], [-4.382, -4.077, 7.057], [-1.096, -2.038, 7.057], [-7.669, -18.346, 7.057], [-4.382, -8.154, 7.057], [-1.096, -6.115, 7.057], [-4.382, -12.231, 7.057], [-7.669, -10.192, 7.057], [-4.382, -16.308, 7.057], [-7.669, -14.269, 7.057]]}}], "run_times": ["starting structure from the learned potential PET-MAD (86 atoms): 23 s on 16 vCPUs (AMD EPYC).", "r²SCAN+rVV10 relaxation in our DFT code (86 atoms): 798 s on 16 vCPUs (Intel Xeon).", "r²SCAN+rVV10 single point in our DFT code (86 atoms): 126 s on 60 vCPUs (Intel Xeon).", "r²SCAN+rVV10 single points on the whole and its two parts in our DFT code (86 atoms): 462 s on 16 vCPUs (AMD EPYC)."]}